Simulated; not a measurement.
{"formula": "LiNdSn", "space_group": "P6_3mc", "property": "electric field gradients and quadrupole couplings", "method": {"name": "r²SCAN", "program": "our DFT code", "known_error": "In our tests on 74 crystals, 83 quadrupole couplings of various elements lay typically 10% from the measured ones, and within 25% four times in five, though small ones can be far off."}, "notes": ["The gradients are for atoms at rest. Vzz is the tensor's principal value of largest size. A coupling is the size of eQVzz/h, for the isotope's tabulated quadrupole moment Q (Stone, IAEA, INDC(NDS)-0833, 2021). A site's number counts its element's sites in the structure's order.", "Spin–orbit coupling is left out, which can move the gradients at and beside Sn. In our tests it moved some heavy elements' by next to nothing, and Bi's in Bi₂Se₃ by over half.", "In our tests on five metals of lanthanides with 4f in the core, each relaxed in both codes, our DFT code's and VASP's gradients at atoms other than the lanthanide and Pt differed by up to a quarter, and small ones and their asymmetries by more.", "Any hyperfine field from the 4f moments of Nd is left out.", "The remaining notes are on the crystal's structure and ground state.", "Nd is calculated as trivalent, with its 4f electrons held in the core, so their moment and levels are left out. Its PAW file is pslibrary's, regenerated with an added f projector that was set by agreement with VASP.", "The ground state's values with spin–orbit coupling are our DFT code's without it, plus the changes that VASP finds in r²SCAN, since our DFT code can't add it with our PAW files that hold 4f electrons in the core."], "caution": "Some of these results are doubtful; see the notes after them.", "structure": {"cell": {"a": 9.513, "c": 7.733}, "sites": [["Li", "2b", "1/3", "2/3", 0], ["Li", "6c", 0.1667, 0.8333, 0.3908], ["Nd", "2a", 0, 0, 0.177], ["Nd", "6c", 0.4894, 0.5106, 0.682], ["Sn", "2b", "1/3", "2/3", 0.4145], ["Sn", "6c", 0.1667, 0.8333, 0.9463]], "relaxed_in": "r²SCAN", "starting_structure": "a calculated one from the Materials Project"}, "values": {"sites": {"Li1": {"Vzz_1e21_V_per_m2": 0.09, "asymmetry": 0.0, "Vzz_axis": "along c", "isotope": "7Li", "quadrupole_coupling_size_MHz": 0.091, "highest_NQR_line_MHz": 0.046}, "Li2": {"Vzz_1e21_V_per_m2": 0.14, "asymmetry": 0.03, "Vzz_axis": "at 82° to its shortest bond (to Sn)", "isotope": "7Li", "quadrupole_coupling_size_MHz": 0.133, "highest_NQR_line_MHz": 0.067}, "Nd1": {"Vzz_1e21_V_per_m2": null}, "Nd2": {"Vzz_1e21_V_per_m2": null}, "Sn1": {"Vzz_1e21_V_per_m2": 3.8, "asymmetry": 0.0}, "Sn2": {"Vzz_1e21_V_per_m2": 5.72, "asymmetry": 0.12}}}, "ground_state": {"method": "r²SCAN", "program": "our DFT code", "energy_above_hull_meV_per_atom": 0, "magnetic_order_without_4f_moments": "none"}, "notes_on_the_results": {"notes": ["In 10²¹ V/m², Vzz comes out as −6.32 (asymmetry 0.00) at Nd1 and −6.51 (asymmetry 0.02) at Nd2. That isn't given as a value, since the 4f electrons are frozen as a round shell, which leaves out their own gradient.", "At Sn1 and Sn2, a coarser mesh of k-points may change the gradient by up to a quarter, or by 0.04 × 10²¹ V/m² where it is small."]}, "run_times": {"this_property": ["Our DFT code, r²SCAN single point with electric field gradients, 2 runs (24 atoms): 20 s (189 k-points) and 34 s (441 k-points) on 16 vCPUs (AMD EPYC)."]}}